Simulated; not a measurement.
{"formula": "Cs3Mo2O7Br", "space_group": "P6_3/mmc", "property": "Bader charges", "method": {"name": "r²SCAN, with Bader's analysis of the density", "program": "our DFT code", "known_error": "In our tests on over 100 crystals, our DFT code's and VASP's mean charges of an element differed by 0.01 e in the median, and by about 0.3 e at most, in perchlorates, where our DFT code's match a calculation with all the electrons."}, "notes": ["Sites are numbered by element in the order of the structure's list, and are given only where an element's atoms differ by 0.05 e or more.", "A Bader charge is not an oxidation state: in a salt it's usually smaller, and in an alloy it also counts how the atoms share the space.", "Our own script averages the atoms' charges, and gives any maximum of the density on a bond between two like atoms of a non-metal or metalloid to those atoms.", "The remaining notes are on the crystal's structure and ground state.", "In a wide-gap oxide of Ti, V, Nb, Ta, Mo or W, the gap in r²SCAN is typically 0 to 15% below the measured edge of absorption, by our tests."], "values": {"mean_charges_e": {"Cs": 0.89, "Mo": 2.68, "O": -1.03, "Br": -0.81}, "charges_of_unlike_sites_e": {"O1": -1.17, "O2": -1.01}, "mean_basin_volumes_Å3": {"Cs": 34.3, "Mo": 11.4, "O": 18.5, "Br": 42.0}}, "structure": {"cell": {"a": 6.428, "c": 16.622}, "sites": [["Cs", "2c", "1/3", "2/3", 0.25], ["Cs", "4f", "1/3", "2/3", 0.5419], ["Mo", "4e", 0, 0, 0.1363], ["O", "2b", 0, 0, 0.25], ["O", "12k", 0.1462, 0.2924, 0.0997], ["Br", "2d", "1/3", "2/3", 0.75]], "relaxed_in": "r²SCAN", "starting_structure": "a measured one from the Crystallography Open Database"}, "ground_state": {"method": "r²SCAN", "program": "our DFT code", "energy_above_hull_meV_per_atom": 0, "magnetic_order": "none"}, "run_times": {"this_property": ["Our DFT code, r²SCAN single point with Bader charges (26 atoms, 108 k-points): 39 s on 4 vCPUs (AMD EPYC)."]}}